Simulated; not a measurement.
{"formula": "AgZn2InS4", "space_group": "I-42m", "property": "electric field gradients and quadrupole couplings", "method": {"name": "r²SCAN", "program": "dft", "known_error": "In our tests on 74 crystals, 83 quadrupole couplings of various elements lay typically 10% from the measured ones, and within 25% four times in five, though small ones can be far off."}, "notes": ["The gradients are for atoms at rest. Vzz is the tensor's principal value of largest size. A coupling is the size of eQVzz/h, for the isotope's tabulated quadrupole moment Q (Stone, IAEA, INDC(NDS)-0833, 2021).", "Spin–orbit coupling is left out, which can move the gradients at and beside In. In our tests it moved some heavy elements' by next to nothing, and Bi's in Bi₂Se₃ by over half.", "The remaining notes are on the crystal's structure and ground state.", "r²SCAN puts Cu's and Ag's filled d levels too high, so such a compound's gap is typically 0.6 to 1.1 eV too narrow, and can close."], "values": {"sites": {"Ag": {"Vzz_1e21_V_per_m2": -1.23, "asymmetry": 0.0}, "Zn": {"Vzz_1e21_V_per_m2": 1.49, "asymmetry": 0.0, "isotope": "67Zn", "quadrupole_coupling_size_MHz": 4.39, "highest_NQR_line_MHz": 1.32}, "In": {"Vzz_1e21_V_per_m2": -5.31, "asymmetry": 0.0, "Vzz_axis": "along c", "isotope": "115In", "quadrupole_coupling_size_MHz": 99.1, "highest_NQR_line_MHz": 16.5}, "S": {"Vzz_1e21_V_per_m2": -5.49, "asymmetry": 0.78, "isotope": "33S", "quadrupole_coupling_size_MHz": 9.21, "highest_NQR_line_MHz": 5.05}}}, "structure": {"cell": {"a": 5.587, "c": 11.234}, "sites": [["Ag", "2a", 0, 0, 0], ["Zn", "4d", 0, 0.5, 0.25], ["In", "2b", 0, 0, 0.5], ["S", "8i", 0.2455, 0.2455, 0.3636]], "relaxed_in": "r²SCAN", "starting_structure": "a calculated one, made by putting other elements into a structure from the Materials Project or the Crystallography Open Database and relaxing it with the learned potential PET-OMat"}, "ground_state": {"method": "r²SCAN", "program": "dft", "energy_above_hull_meV_per_atom": 18, "magnetic_order": "none"}, "notes_on_the_results": {"notes": ["By Löwdin's projections, In's p orbital along the axis of Vzz holds 0.55 electrons, and the two across it 0.50 each on average. These counts move charge from anions to cations, so they compare only between sites with like neighbours, and to about 0.03 electron. So small an imbalance says little about the gradient."]}, "run_times": {"this_property": ["r²SCAN single point with electric field gradients (8 atoms, 245 k-points): 8 s on 4 vCPUs (AMD EPYC).", "r²SCAN single point (8 atoms, 245 k-points): 8 s on 4 vCPUs (AMD EPYC).", "Together these used 64 vCPU-seconds."]}}